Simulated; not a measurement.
{"formula": "Cu2ZnMnS4", "space_group": "I-42m", "property": "electric field gradients and quadrupole couplings", "method": {"name": "r²SCAN", "program": "dft", "known_error": "In our tests on 74 crystals, none a known magnet or with a U, 83 quadrupole couplings lay typically 10% from the measured ones, but small ones can be far off, and in four salts with nearly degenerate d orbitals Fe's Mössbauer splittings were mostly 1.6 to 3 times too large."}, "notes": ["The gradients are for atoms at rest. Vzz is the tensor's principal value of largest size. A coupling is the size of eQVzz/h, for the isotope's tabulated quadrupole moment Q (Stone, IAEA, INDC(NDS)-0833, 2021).", "The gradients are those of the magnetic state, whose order, uneven filling of the orbitals or slight distortion can give a site a gradient or an asymmetry that the structure's symmetry forbids. Where it makes a site's atoms differ, the largest is given. An NQR line leaves out the hyperfine field of that order, which would split it.", "The remaining notes are on the crystal's structure and ground state.", "Without a U, r²SCAN can turn an insulating sulfide or selenide with moments into a metal, as r²SCAN did GaV₄S₈ in our tests, though most such metals had no gap in HSE06 either.", "r²SCAN can give a metal moments that are too large, or that the real one lacks, and can choose the wrong order."], "caution": "Some of these results are doubtful; see the notes after them.", "structure": {"cell": {"a": 5.303, "c": 10.574}, "sites": [["Cu", "4d", 0, 0.5, 0.25], ["Zn", "2a", 0, 0, 0], ["Mn", "2b", 0, 0, 0.5], ["S", "8i", 0.2482, 0.2482, 0.3712]], "relaxed_in": "r²SCAN", "starting_structure": "a calculated one from the Alexandria database"}, "values": {"sites": {"Cu": {"Vzz_1e21_V_per_m2": 0.07, "asymmetry": 0.0, "Vzz_axis": "along c", "isotope": "63Cu", "quadrupole_coupling_size_MHz": 0.377, "highest_NQR_line_MHz": 0.189}, "Zn": {"Vzz_1e21_V_per_m2": 0.05, "asymmetry": 0.0, "isotope": "67Zn", "quadrupole_coupling_size_MHz": 0.143, "highest_NQR_line_MHz": 0.043}, "Mn": {"Vzz_1e21_V_per_m2": -0.3, "asymmetry": 0.0, "isotope": "55Mn", "quadrupole_coupling_size_MHz": 2.41, "highest_NQR_line_MHz": 0.724}, "S": {"Vzz_1e21_V_per_m2": -0.59, "asymmetry": 0.7, "isotope": "33S", "quadrupole_coupling_size_MHz": 0.995, "highest_NQR_line_MHz": 0.537}}}, "ground_state": {"method": "r²SCAN", "program": "dft", "energy_above_hull_meV_per_atom": 33, "magnetic_order": "ferrimagnetic"}, "notes_on_the_results": {"notes": ["At Cu, a coarser mesh of k-points changes the gradient by 29%.", "By Löwdin's projections, Cu's d orbitals hold 9.62 electrons, and dxy + dx²−y² − (dxz + dyz)/2 − dz² is 0.00, with z along the axis of Vzz. These counts move charge from anions to cations, so they compare only between sites with like neighbours, and to about 0.03 electron. A positive imbalance makes Vzz more positive, but uneven p orbitals, which aren't counted, often outweigh it.", "At Zn, Mn and S, a coarser mesh of k-points may change the gradient by up to a quarter, or by 0.04 × 10²¹ V/m² where it is small.", "The remaining notes are on the crystal's structure and ground state.", "The Mn ions lie on a symmetry axis and, by a rough count from the net moment, may have their d level partly filled. Uniform strains that split it led to no clearly lower state, but no run started from a Jahn–Teller distortion that alternates from ion to ion. So r²SCAN could have missed a gap that needs such a distortion, or an order of the orbitals or charges."]}, "run_times": {"this_property": ["r²SCAN single point with electric field gradients, 2 runs (8 atoms, spin-polarised): 50 s (1,600 k-points) and 68 s (3,200 k-points) on 16 vCPUs (AMD EPYC).", "r²SCAN single point (8 atoms, 600 k-points, spin-polarised): 76 s on 4 vCPUs (AMD EPYC).", "Together these used 37 vCPU-minutes."]}}